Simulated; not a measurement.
{"fragment": "Ta(CH3O)5(NH2)", "formula": "TaC5H17NO5", "face": "ε-TaN(10-11)", "about": "Part of a network of reactions for the thermal atomic layer deposition of TaN on itself. The slab was cut from the crystal at rev-vdW-DF2's lattice (a = 5.210, c = 2.913 Å), and is 9.2 Å thick, with its lowest 58% of atoms held and N outermost. In rev-vdW-DF2 it had the lowest surface energy of 12 endings with the film's own formula, of 4 low-index faces that aren't polar, each in its smallest cell. In rev-vdW-DF2's tests of this slab with Cl, CO and an adatom, a finer k-mesh than the energies' moved an energy of adsorption by up to 0.02 eV (0.7%), a wider cell (where the site was the same) by 0.006 eV (0.3%), and more held layers by 0.03 eV (1.1%), where the percentages are of those energies' mean size. Vibrations are taken on a rigid slab, so by the reduced mass the stretch of a bond to one of its N, other than H's, can be a quarter or more too low. The film is taken to be this form of the crystal, though it may grow in another, or be amorphous.", "method": "Plane-wave PAW DFT. rev-vdW-DF2 made the structures and vibrations, from starts that learned potentials proposed, and r²SCAN+rVV10, optB88-vdW and RPBE are single points on those structures. optB88-vdW is close kin to rev-vdW-DF2, so their agreement shows little, and RPBE has no dispersion, so it binds large fragments too weakly. A star marks what is adsorbed. Each fragment is alone in its cell on a clean face, where a film that grows is crowded and rough. Energies are electronic, with no zero-point energy unless they say so. The slab is Ta84N84, with its lowest 98 atoms held, in a cell of 1.96 nm² by 27.5 Å, with a dipole correction. Its k-mesh is 2×2 shifted for structures and 2×2 shifted for energies, which are extrapolated from a Gaussian smearing of 0.2 eV. Each energy had a search for lower electronic states. rev-vdW-DF2's also tested for a magnet, and the other methods have spin only where it found one. Free molecules and solids were relaxed in rev-vdW-DF2 too, in cells and meshes of their own, and each method has one cutoff for them and the slab. Atoms count as bonded within 1.22 times the sum of their covalent radii plus 0.1 Å, and hollows of different stacking aren't told apart. Wavenumbers are with the slab held still, so by the reduced mass the stretch of a bond to one of its atoms is too low, by up to about half where that atom is much the lighter.", "search": "The learned potential PET-MAD relaxed 112 starts, which were made by docking it at random sites. It then tried 96 changes to the lowest. Another learned potential relaxed 144 more starts. DFT relaxed 4 of the proposed structures.", "known_errors": ["Against 9 binding energies of H, O and small molecules on Ru, Rh and Ir, derived from measurements, the mean absolute error was 0.33 eV (29% of the mean size) in rev-vdW-DF2, 0.49 (43%) in r²SCAN+rVV10, 0.33 (29%) in optB88-vdW and 0.29 (25%) in RPBE. In rev-vdW-DF2, all of them were too strong. RPBE's error is mostly that of NH₃ and two alkanes, which it binds too weakly or not at all. In rev-vdW-DF2, 7 differences between them of over 0.2 eV (0.61 on average) were 25% off, and 100% had the right sign. So rev-vdW-DF2 missed our pass mark (0.2 eV and 25%, with differences under 50% off and 85% right in sign). Trends between faces are barely tested. No measured case had a halogen, a precursor or a large ligand, or was on Mo or a compound.", "In all 26 whole reactions that were checked against tabulated enthalpies (of metal halides, carbonyls and RuO₄), all four methods put the way from the gaseous precursor to the film too far uphill, by a mean 1.6 to 1.9 eV a molecule (47% to 57% of the mean size). Their spread doesn't show this error, and how it's shared among the steps is unknown.", "A random 75 early fragments were searched again, about three times as hard and from another seed. In rev-vdW-DF2 that found a state over 0.1 eV lower (3% of a mean formation energy) in 6 of them, by at most 0.8 eV. The larger ones among them had had about 50 to 65 starts on PET-MAD, where later ones have 112."], "first_starts_that_became_something_else_on_PET-MAD": {"Ta(CH3O)4(NH2)* + CH3O*": 47, "Ta(CH3O)5* + NH2*": 12, "Ta(CH3O)3(NH2)* + 2 CH3O*": 11, "Ta(CH3O)4* + CH3O* + NH2*": 10}, "formation_energy_eV": {"reaction": "Ta(solid) + 5 CH4(g) + 5 H2O(g) + NH3(g) → Ta(CH3O)5(NH2)* + 8 H2(g)", "rev-vdW-DF2": -2.49, "r²SCAN+rVV10": -2.81, "optB88-vdW": -3.27, "RPBE": 2.09, "range": "5.36 eV, 201% of their mean size (0.78 eV without RPBE)", "signs": "differ, but only by RPBE's"}, "in_rev-vdW-DF2": {"bonded": "Ta to 3 Ta; O to 1 Ta (×2); O to 2 Ta; N to 1 Ta", "bonds_to_the_slab_Å": {"Ta1–Ta(s)": [3.22, 3.37, 3.48], "O11–Ta(s)": [2.18], "O21–Ta(s)": [2.23, 2.42], "O26–Ta(s)": [2.11], "N27–Ta(s)": [2.2]}, "own_bonds_Å": {"Ta1–O6": 1.92, "C2–O6": 1.41, "Ta1–O11": 2.03, "C7–O11": 1.42, "Ta1–O16": 1.92, "C12–O16": 1.4, "Ta1–O21": 2.16, "C17–O21": 1.46, "Ta1–O26": 2.33, "C22–O26": 1.43, "Ta1–N27": 2.16}, "bader_charge_e": -1.04, "bader_charges_e": {"Ta1": 2.47, "C2": 0.53, "O6": -1.1, "C7": 0.47, "O11": -1.15, "C12": 0.54, "O16": -1.1, "C17": 0.44, "O21": -1.17, "C22": 0.47, "O26": -1.17, "N27": -1.26}, "work_function_eV": {"clean": 4.27, "with_it": 3.28}, "d_band_centre_of_the_bonded_atoms_when_clean_eV": 0.9, "largest_move_of_a_slab_atom_Å": 0.19, "wavenumbers_cm-1": "46 66 77 81 91 103 112 115 120 154 169 183 195 199 207 221 233 241 244 273 281 293 299 310 315 342 360 376 414 428 432 447 467 501 519 531 615 777 833 888 1003 1013 1073 1087 1104 1117 1126 1128 1131 1135 1136 1138 1146 1149 1353 1397 1398 1405 1412 1419 1424 1429 1430 1435 1440 1442 1446 1457 1473 1500 2877 2888 2894 2911 2924 2929 2955 2968 2971 2976 2989 2995 2997 3012 3055 3364 3445", "structure_Å": "Ta1 0.00 0.00 1.90; C2 -1.76 -0.67 4.51; H3 -1.34 -1.45 5.16; H4 -2.62 -1.08 3.95; H5 -2.12 0.15 5.15; O6 -0.75 -0.18 3.65; C7 -1.44 -2.76 2.12; H8 -2.52 -2.99 2.15; H9 -0.93 -3.59 1.60; H10 -1.06 -2.68 3.15; O11 -1.23 -1.54 1.43; C12 2.18 0.36 4.04; H13 2.80 1.22 4.35; H14 1.44 0.14 4.83; H15 2.85 -0.51 3.93; O16 1.54 0.67 2.84; C17 0.78 2.89 1.69; H18 0.26 2.85 2.65; H19 0.59 3.89 1.29; H20 1.86 2.72 1.82; O21 0.24 1.85 0.82; C22 -3.18 0.95 2.12; H23 -3.51 -0.10 2.05; H24 -3.98 1.59 1.71; H25 -3.01 1.24 3.17; O26 -1.97 1.14 1.39; N27 1.35 -1.67 1.65; H28 2.22 -1.58 2.19; H29 0.97 -2.61 1.82; Ta(s) 0.99 1.26 -1.19; Ta(s) -1.50 -1.16 -0.70; Ta(s) 1.86 -1.49 -0.48; Ta(s) -1.81 2.24 -0.41"}, "doubts": ["Some of these results are doubtful; see the notes after them."], "notes_on_the_results": {"doubts": ["In DFT 3 of its 4 starts didn't stay whole, and the lowest of those became Ta(CH3O)4(NH2)* + CH3O*, so this minimum may be a high and short-lived one, whose energy is no guide to how strongly the face binds it."]}, "run_times": ["a search for a fragment's poses with the learned potential PET-MAD (197 atoms): 3,407 s on 16 vCPUs (Intel Xeon).", "relaxations with a learned potential, and not DFT (197 atoms): 61 s on one shared H100.", "rev-vdW-DF2 relaxation of a slab, 5 runs (168 to 197 atoms): 202 to 6,412 s each on 16 vCPUs (AMD EPYC, Intel Xeon).", "a run of the DFT code that needed more memory, 2 runs (168 to 197 atoms): 312 to 495 s each on 16 vCPUs (AMD EPYC, Intel Xeon).", "rev-vdW-DF2 single point on a slab, with a search for lower electronic states, 2 runs (168 to 197 atoms): 728 to 890 s each on 32 vCPUs (AMD EPYC, Intel Xeon).", "r²SCAN+rVV10 single point on a slab, with a search for lower electronic states, 2 runs (168 to 197 atoms): 1,000 to 3,261 s each on 16 vCPUs (Intel Xeon).", "optB88-vdW single point on a slab, with a search for lower electronic states, 2 runs (168 to 197 atoms): 248 to 496 s each on 16 vCPUs (AMD EPYC, Intel Xeon).", "RPBE single point on a slab, with a search for lower electronic states, 2 runs (168 to 197 atoms): 431 to 642 s each on 16 vCPUs (Intel Xeon).", "rev-vdW-DF2 single point on a slab, with a search for lower electronic states (168 atoms): 192 s on 16 vCPUs (AMD EPYC).", "rev-vdW-DF2 force constants of an adsorbate by finite differences in the DFT code, 5 runs (197 atoms): 3,886 to 10,722 s each on 16 vCPUs (AMD EPYC, Intel Xeon)."]}